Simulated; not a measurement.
{"series": "on hydroxylated monoclinic ZrO₂(001), with 7.5 bridging OH per nm²: AlL₃ binds at O–H and loses L as HL", "what_changes": "the ligand L", "about": "These values are gathered from the members' own records, and the series may have further members that aren't given here. A pair of members is compared in the methods that have both. The methods disagree on it if two put it in opposite orders, each by more than any stated margin, and it's otherwise too close to tell if one is within that margin. Signs are counted likewise. A percentage is null where the mean size is within the margin. Agreement between methods doesn't show that they're right.", "quantities": [{"quantity": "the barrier from the lowest earlier minimum on the surface to the saddle, in eV", "methods_and_checks": ["Plane-wave PAW DFT on slabs in the DFT code, with no zero-point terms. A learned potential proposed the structures, r²SCAN+rVV10 converged them, and any other method is a single point on those. This sort of step missed our check against measurements. Against 4 measured apparent activation energies, of silanes with silica's OH and of water with Al–CH₃, with zero-point terms added, r²SCAN+rVV10 was off by 0.27 eV on average (31% of their mean size), and too low in 2. On the same structures the error was 0.26 eV (30%) in HSE06-D3(BJ), 0.28 eV (33%) in rev-vdW-DF2, 0.48 eV (56%) in RPBE. Of 5 differences over 0.3 eV between those cases, r²SCAN+rVV10 had the right sign in 3, and was off by 0.45 eV (55%) on average. One reference was measured in supercritical CO₂, and one is our slope through two measured rates. No barrier of a metal precursor, or on a nitride, was checked. As a rough test of energies, one molecule's ligand exchanges in r²SCAN+rVV10 released this share of a whole cycle's measured heat, which includes the film's condensation: 72% for Al₂O₃. RPBE has no dispersion term, so can put a state that dispersion binds, as it does a large adsorbed molecule, far too high. The methods' agreement is therefore also counted without it."], "members": [{"member": "Cl (monomer)", "note": "Its own record lists a doubt.", "r²SCAN+rVV10": 0.98, "HSE06-D3(BJ)": 0.99, "rev-vdW-DF2": 0.84, "RPBE": 0.68, "ωB97M-V": 1.09}, {"member": "Et (monomer)", "note": "Its own record lists a doubt. Its largest rise ends at a product far above its lowest.", "r²SCAN+rVV10": 0.29, "HSE06-D3(BJ)": 0.34, "rev-vdW-DF2": 0.22, "RPBE": 0.17, "ωB97M-V": 0.48}], "agreement": {"margin": 0.03, "all methods but RPBE": {"on_each_member's_sign": {"agree": 2, "disagree": 0}, "on_each_pair's_order": {"agree": 1, "disagree": 0}}, "all methods": {"on_each_member's_sign": {"agree": 2, "disagree": 0}, "on_each_pair's_order": {"agree": 1, "disagree": 0}}, "HSE06-D3(BJ) against r²SCAN+rVV10": {"on_each_member's_sign": {"agree": 2, "disagree": 0}, "on_each_pair's_order": {"agree": 1, "disagree": 0}, "mean_difference": 0.03, "mean_absolute_difference_as_percent_of_the_mean_size": 4.7, "mean_absolute_difference_in_changes_between_members_as_percent_of_their_mean_size": 5.8}, "rev-vdW-DF2 against r²SCAN+rVV10": {"on_each_member's_sign": {"agree": 2, "disagree": 0}, "on_each_pair's_order": {"agree": 1, "disagree": 0}, "mean_difference": -0.105, "mean_absolute_difference_as_percent_of_the_mean_size": 16.5, "mean_absolute_difference_in_changes_between_members_as_percent_of_their_mean_size": 10.1}, "ωB97M-V against r²SCAN+rVV10": {"on_each_member's_sign": {"agree": 2, "disagree": 0}, "on_each_pair's_order": {"agree": 1, "disagree": 0}, "mean_difference": 0.15, "mean_absolute_difference_as_percent_of_the_mean_size": 23.6, "mean_absolute_difference_in_changes_between_members_as_percent_of_their_mean_size": 11.6}, "RPBE against r²SCAN+rVV10": {"on_each_member's_sign": {"agree": 2, "disagree": 0}, "on_each_pair's_order": {"agree": 1, "disagree": 0}, "mean_difference": -0.21, "mean_absolute_difference_as_percent_of_the_mean_size": 33.1, "mean_absolute_difference_in_changes_between_members_as_percent_of_their_mean_size": 26.1}}}, {"quantity": "the largest rise on the whole way from the reactants to the products, any desorption included, in eV", "methods_and_checks": ["Plane-wave PAW DFT on slabs in the DFT code, with no zero-point terms. A learned potential proposed the structures, r²SCAN+rVV10 converged them, and any other method is a single point on those. This sort of step missed our check against measurements. Against 4 measured apparent activation energies, of silanes with silica's OH and of water with Al–CH₃, with zero-point terms added, r²SCAN+rVV10 was off by 0.27 eV on average (31% of their mean size), and too low in 2. On the same structures the error was 0.26 eV (30%) in HSE06-D3(BJ), 0.28 eV (33%) in rev-vdW-DF2, 0.48 eV (56%) in RPBE. Of 5 differences over 0.3 eV between those cases, r²SCAN+rVV10 had the right sign in 3, and was off by 0.45 eV (55%) on average. One reference was measured in supercritical CO₂, and one is our slope through two measured rates. No barrier of a metal precursor, or on a nitride, was checked. As a rough test of energies, one molecule's ligand exchanges in r²SCAN+rVV10 released this share of a whole cycle's measured heat, which includes the film's condensation: 72% for Al₂O₃. RPBE has no dispersion term, so can put a state that dispersion binds, as it does a large adsorbed molecule, far too high. The methods' agreement is therefore also counted without it."], "members": [{"member": "Cl (monomer)", "note": "Its own record lists a doubt.", "r²SCAN+rVV10": 0.98, "HSE06-D3(BJ)": 0.99, "rev-vdW-DF2": 0.84, "RPBE": 0.76, "ωB97M-V": 1.09}, {"member": "Et (monomer)", "note": "Its own record lists a doubt. Its largest rise ends at a product far above its lowest.", "r²SCAN+rVV10": 0.34, "HSE06-D3(BJ)": 0.37, "rev-vdW-DF2": 0.28, "RPBE": 0.35, "ωB97M-V": 0.48}], "agreement": {"margin": 0.03, "all methods but RPBE": {"on_each_member's_sign": {"agree": 2, "disagree": 0}, "on_each_pair's_order": {"agree": 1, "disagree": 0}}, "all methods": {"on_each_member's_sign": {"agree": 2, "disagree": 0}, "on_each_pair's_order": {"agree": 1, "disagree": 0}}, "HSE06-D3(BJ) against r²SCAN+rVV10": {"on_each_member's_sign": {"agree": 2, "disagree": 0}, "on_each_pair's_order": {"agree": 1, "disagree": 0}, "mean_difference": 0.02, "mean_absolute_difference_as_percent_of_the_mean_size": 3.0, "mean_absolute_difference_in_changes_between_members_as_percent_of_their_mean_size": 3.1}, "rev-vdW-DF2 against r²SCAN+rVV10": {"on_each_member's_sign": {"agree": 2, "disagree": 0}, "on_each_pair's_order": {"agree": 1, "disagree": 0}, "mean_difference": -0.1, "mean_absolute_difference_as_percent_of_the_mean_size": 15.2, "mean_absolute_difference_in_changes_between_members_as_percent_of_their_mean_size": 12.5}, "ωB97M-V against r²SCAN+rVV10": {"on_each_member's_sign": {"agree": 2, "disagree": 0}, "on_each_pair's_order": {"agree": 1, "disagree": 0}, "mean_difference": 0.125, "mean_absolute_difference_as_percent_of_the_mean_size": 18.9, "mean_absolute_difference_in_changes_between_members_as_percent_of_their_mean_size": 4.7}, "RPBE against r²SCAN+rVV10": {"on_each_member's_sign": {"agree": 2, "disagree": 0}, "on_each_pair's_order": {"agree": 1, "disagree": 0}, "mean_difference": -0.105, "mean_absolute_difference_as_percent_of_the_mean_size": 17.4, "mean_absolute_difference_in_changes_between_members_as_percent_of_their_mean_size": 35.9}}}, {"quantity": "the saddle's energy from the gas, in eV", "methods_and_checks": ["Plane-wave PAW DFT on slabs in the DFT code, with no zero-point terms. A learned potential proposed the structures, r²SCAN+rVV10 converged them, and any other method is a single point on those. This sort of step missed our check against measurements. Against 4 measured apparent activation energies, of silanes with silica's OH and of water with Al–CH₃, with zero-point terms added, r²SCAN+rVV10 was off by 0.27 eV on average (31% of their mean size), and too low in 2. On the same structures the error was 0.26 eV (30%) in HSE06-D3(BJ), 0.28 eV (33%) in rev-vdW-DF2, 0.48 eV (56%) in RPBE. Of 5 differences over 0.3 eV between those cases, r²SCAN+rVV10 had the right sign in 3, and was off by 0.45 eV (55%) on average. One reference was measured in supercritical CO₂, and one is our slope through two measured rates. No barrier of a metal precursor, or on a nitride, was checked. As a rough test of energies, one molecule's ligand exchanges in r²SCAN+rVV10 released this share of a whole cycle's measured heat, which includes the film's condensation: 72% for Al₂O₃. RPBE has no dispersion term, so can put a state that dispersion binds, as it does a large adsorbed molecule, far too high. The methods' agreement is therefore also counted without it."], "members": [{"member": "Cl (monomer)", "note": "Its own record lists a doubt.", "r²SCAN+rVV10": -1.85, "HSE06-D3(BJ)": -2.01, "rev-vdW-DF2": -1.57, "RPBE": -0.3, "ωB97M-V": -1.83}, {"member": "Et (monomer)", "note": "Its own record lists a doubt. Its largest rise ends at a product far above its lowest.", "r²SCAN+rVV10": -1.63, "HSE06-D3(BJ)": -1.71, "rev-vdW-DF2": -1.32, "RPBE": 0.35, "ωB97M-V": -1.51}], "agreement": {"margin": 0.03, "all methods but RPBE": {"on_each_member's_sign": {"agree": 2, "disagree": 0}, "on_each_pair's_order": {"agree": 1, "disagree": 0}}, "all methods": {"on_each_member's_sign": {"agree": 1, "disagree": 1}, "on_each_pair's_order": {"agree": 1, "disagree": 0}}, "HSE06-D3(BJ) against r²SCAN+rVV10": {"on_each_member's_sign": {"agree": 2, "disagree": 0}, "on_each_pair's_order": {"agree": 1, "disagree": 0}, "mean_difference": -0.12, "mean_absolute_difference_as_percent_of_the_mean_size": 6.9, "mean_absolute_difference_in_changes_between_members_as_percent_of_their_mean_size": 36.4}, "rev-vdW-DF2 against r²SCAN+rVV10": {"on_each_member's_sign": {"agree": 2, "disagree": 0}, "on_each_pair's_order": {"agree": 1, "disagree": 0}, "mean_difference": 0.295, "mean_absolute_difference_as_percent_of_the_mean_size": 17.0, "mean_absolute_difference_in_changes_between_members_as_percent_of_their_mean_size": 13.6}, "ωB97M-V against r²SCAN+rVV10": {"on_each_member's_sign": {"agree": 2, "disagree": 0}, "on_each_pair's_order": {"agree": 1, "disagree": 0}, "mean_difference": 0.07, "mean_absolute_difference_as_percent_of_the_mean_size": 4.0, "mean_absolute_difference_in_changes_between_members_as_percent_of_their_mean_size": 45.5}, "RPBE against r²SCAN+rVV10": {"on_each_member's_sign": {"agree": 1, "disagree": 1}, "on_each_pair's_order": {"agree": 1, "disagree": 0}, "mean_difference": 1.77, "mean_absolute_difference_as_percent_of_the_mean_size": 101.4, "mean_absolute_difference_in_changes_between_members_as_percent_of_their_mean_size": 195.5}}}, {"quantity": "the adsorption energy, in eV", "methods_and_checks": ["Plane-wave PAW DFT on slabs in the DFT code, with no zero-point terms. A learned potential proposed the structures, r²SCAN+rVV10 converged them, and any other method is a single point on those. This sort of step missed our check against measurements. Against 4 measured apparent activation energies, of silanes with silica's OH and of water with Al–CH₃, with zero-point terms added, r²SCAN+rVV10 was off by 0.27 eV on average (31% of their mean size), and too low in 2. On the same structures the error was 0.26 eV (30%) in HSE06-D3(BJ), 0.28 eV (33%) in rev-vdW-DF2, 0.48 eV (56%) in RPBE. Of 5 differences over 0.3 eV between those cases, r²SCAN+rVV10 had the right sign in 3, and was off by 0.45 eV (55%) on average. One reference was measured in supercritical CO₂, and one is our slope through two measured rates. No barrier of a metal precursor, or on a nitride, was checked. As a rough test of energies, one molecule's ligand exchanges in r²SCAN+rVV10 released this share of a whole cycle's measured heat, which includes the film's condensation: 72% for Al₂O₃. RPBE has no dispersion term, so can put a state that dispersion binds, as it does a large adsorbed molecule, far too high. The methods' agreement is therefore also counted without it."], "members": [{"member": "Cl (monomer)", "note": "Its own record lists a doubt.", "r²SCAN+rVV10": -2.84, "HSE06-D3(BJ)": -3.01, "rev-vdW-DF2": -2.41, "RPBE": -0.81, "ωB97M-V": -2.92}, {"member": "Et (monomer)", "note": "Its own record lists a doubt. Its largest rise ends at a product far above its lowest.", "r²SCAN+rVV10": -1.92, "HSE06-D3(BJ)": -2.05, "rev-vdW-DF2": -1.54, "RPBE": 0.18, "ωB97M-V": -1.98}], "agreement": {"margin": 0.03, "all methods but RPBE": {"on_each_member's_sign": {"agree": 2, "disagree": 0}, "on_each_pair's_order": {"agree": 1, "disagree": 0}}, "all methods": {"on_each_member's_sign": {"agree": 1, "disagree": 1}, "on_each_pair's_order": {"agree": 1, "disagree": 0}}, "HSE06-D3(BJ) against r²SCAN+rVV10": {"on_each_member's_sign": {"agree": 2, "disagree": 0}, "on_each_pair's_order": {"agree": 1, "disagree": 0}, "mean_difference": -0.15, "mean_absolute_difference_as_percent_of_the_mean_size": 6.3, "mean_absolute_difference_in_changes_between_members_as_percent_of_their_mean_size": 4.3}, "rev-vdW-DF2 against r²SCAN+rVV10": {"on_each_member's_sign": {"agree": 2, "disagree": 0}, "on_each_pair's_order": {"agree": 1, "disagree": 0}, "mean_difference": 0.405, "mean_absolute_difference_as_percent_of_the_mean_size": 17.0, "mean_absolute_difference_in_changes_between_members_as_percent_of_their_mean_size": 5.4}, "ωB97M-V against r²SCAN+rVV10": {"on_each_member's_sign": {"agree": 2, "disagree": 0}, "on_each_pair's_order": {"agree": 1, "disagree": 0}, "mean_difference": -0.07, "mean_absolute_difference_as_percent_of_the_mean_size": 2.9, "mean_absolute_difference_in_changes_between_members_as_percent_of_their_mean_size": 2.2}, "RPBE against r²SCAN+rVV10": {"on_each_member's_sign": {"agree": 1, "disagree": 1}, "on_each_pair's_order": {"agree": 1, "disagree": 0}, "mean_difference": 2.06, "mean_absolute_difference_as_percent_of_the_mean_size": 86.8, "mean_absolute_difference_in_changes_between_members_as_percent_of_their_mean_size": 7.6}}}, {"quantity": "the reaction energy, in eV", "methods_and_checks": ["Plane-wave PAW DFT on slabs in the DFT code, with no zero-point terms. A learned potential proposed the structures, r²SCAN+rVV10 converged them, and any other method is a single point on those. This sort of step missed our check against measurements. Against 4 measured apparent activation energies, of silanes with silica's OH and of water with Al–CH₃, with zero-point terms added, r²SCAN+rVV10 was off by 0.27 eV on average (31% of their mean size), and too low in 2. On the same structures the error was 0.26 eV (30%) in HSE06-D3(BJ), 0.28 eV (33%) in rev-vdW-DF2, 0.48 eV (56%) in RPBE. Of 5 differences over 0.3 eV between those cases, r²SCAN+rVV10 had the right sign in 3, and was off by 0.45 eV (55%) on average. One reference was measured in supercritical CO₂, and one is our slope through two measured rates. No barrier of a metal precursor, or on a nitride, was checked. As a rough test of energies, one molecule's ligand exchanges in r²SCAN+rVV10 released this share of a whole cycle's measured heat, which includes the film's condensation: 72% for Al₂O₃. RPBE has no dispersion term, so can put a state that dispersion binds, as it does a large adsorbed molecule, far too high. The methods' agreement is therefore also counted without it."], "members": [{"member": "Cl (monomer)", "note": "Its own record lists a doubt.", "r²SCAN+rVV10": -2.41, "HSE06-D3(BJ)": -2.57, "rev-vdW-DF2": -2.15, "RPBE": -1.28, "ωB97M-V": -2.51}, {"member": "Et (monomer)", "note": "Its own record lists a doubt. Its largest rise ends at a product far above its lowest.", "r²SCAN+rVV10": -3.4, "HSE06-D3(BJ)": -3.51, "rev-vdW-DF2": -3.11, "RPBE": -2.11, "ωB97M-V": -3.43}], "agreement": {"margin": 0.03, "all methods but RPBE": {"on_each_member's_sign": {"agree": 2, "disagree": 0}, "on_each_pair's_order": {"agree": 1, "disagree": 0}}, "all methods": {"on_each_member's_sign": {"agree": 2, "disagree": 0}, "on_each_pair's_order": {"agree": 1, "disagree": 0}}, "HSE06-D3(BJ) against r²SCAN+rVV10": {"on_each_member's_sign": {"agree": 2, "disagree": 0}, "on_each_pair's_order": {"agree": 1, "disagree": 0}, "mean_difference": -0.135, "mean_absolute_difference_as_percent_of_the_mean_size": 4.6, "mean_absolute_difference_in_changes_between_members_as_percent_of_their_mean_size": 5.1}, "rev-vdW-DF2 against r²SCAN+rVV10": {"on_each_member's_sign": {"agree": 2, "disagree": 0}, "on_each_pair's_order": {"agree": 1, "disagree": 0}, "mean_difference": 0.275, "mean_absolute_difference_as_percent_of_the_mean_size": 9.5, "mean_absolute_difference_in_changes_between_members_as_percent_of_their_mean_size": 3.0}, "ωB97M-V against r²SCAN+rVV10": {"on_each_member's_sign": {"agree": 2, "disagree": 0}, "on_each_pair's_order": {"agree": 1, "disagree": 0}, "mean_difference": -0.065, "mean_absolute_difference_as_percent_of_the_mean_size": 2.2, "mean_absolute_difference_in_changes_between_members_as_percent_of_their_mean_size": 7.1}, "RPBE against r²SCAN+rVV10": {"on_each_member's_sign": {"agree": 2, "disagree": 0}, "on_each_pair's_order": {"agree": 1, "disagree": 0}, "mean_difference": 1.21, "mean_absolute_difference_as_percent_of_the_mean_size": 41.7, "mean_absolute_difference_in_changes_between_members_as_percent_of_their_mean_size": 16.2}}}]}